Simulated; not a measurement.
{"subject": "Segregation of C in place of Si to the metastable form of the coincidence interface of Si-terminated NiSi2(111) with O-terminated α-quartz SiO2(0001)", "series": ["Guests in place of Si at the metastable form of the coincidence interface of Si-terminated NiSi2(111) with O-terminated α-quartz SiO2(0001), in which the guest changes", "C in place of Si at the interfaces of NiSi2 (fluorite), in which the other material or the faces that meet changes"], "method": "Plane-wave PAW r²SCAN, at a cutoff of 540 eV, with no spin–orbit coupling, zero-point energy or entropy. The periodic cell has 179 sites and one guest for every 0.88 nm² of the interface, 10.1 Å from its images. Its size is fixed, and its second interface, whose atoms are held, is 16.7 Å away across the NiSi2. The learned potential PET-MAD proposed forms at the interface from 76 starts. r²SCAN relaxed 9 of those forms, mostly the likeliest to be lowest. The perfect crystal, in a cell of 96 sites, was searched likewise. Throughout, the perfect crystal included, the guest replaces one Si atom. It may prefer another sort of site, which isn't compared here. A guest beside a vacancy wasn't tried, and a large one may lie lower there. Nor was it tried on the sites of the SiO2 or inside that, where it may lie lower. Relaxations ran to 0.015 eV/Å, looser than the program's default, on 4 k-points with a Gaussian smearing of 0.25 eV. Each energy is a single point on 24 k-points, at a smearing of 0.15 eV, with a search for lower electronic states, extrapolated to no smearing. In those the program solves a few k-points and interpolates to the rest, which isn't its default, and the search's trials take a coarser mesh. The other cells' meshes are about as dense. The other methods are such single points on r²SCAN's lowest structures, scaled to their own volume of NiSi2: PBEsol (510 eV, lengths × 1.0007) and RPBE (510 eV, lengths × 1.0174). Neighbours are an element's atoms up to 1.25 times as far as its nearest. A segregation energy is a form's energy less that of the guest's lowest form in the perfect crystal, so a negative one means that the interface binds it. Whether the guest would dissolve or precipitate isn't tested.", "known_errors": "In our tests on 6 cases at interfaces, twice the area moved the lowest segregation energy by 0.04 eV on average (8% of the mean size, and at most 0.11 eV), and the change in the work of separation by 0.07 eV on average (8% of the mean size, and at most 0.18 eV). Harder searches on other potentials found a form over 0.05 eV lower, in the bulk or at the interface, in none of 20 random cases, and on the faces in 4 of 20. None of those tests had a compound wire or SiO2. ", "lab_check": "Too few measurements could be compared to pass or fail our segregation energies at interfaces. Against the only one, a loosely measured enthalpy at Al's interface with Al₂O₃, r²SCAN bound the guest too weakly, by 57% of the measured size.", "clean_interface": {"method": "r²SCAN", "surface_cells_of_wire_and_partner": [7, 4], "angle_between_their_shortest_lattice_vectors_deg": 19.1, "wire_strain_percent": 0, "partner_principal_strains_percent": [2.4, 2.4], "wire_thickness_A": 16.7, "partner_thickness_A": 10.9, "wire_atoms_in_a_full_layer": 21, "wire_atoms_added_at_the_interface": 6, "wires_outer_layers": [{"atoms": 27, "spacing_from_the_partners_first_layer_A": 3.19}], "pairs_across_the_interface": {"Ni-O": {"shortest_A": 3.21}, "Ni-Si": {"shortest_A": 3.96}, "Si-O": {"shortest_A": 1.61, "within_2.12_A": {"pairs_per_nm2": 9.1, "mean_A": 1.64}}, "Si-Si": {"shortest_A": 3.0}}, "a_layer_of_the_wire": "It has 3 planes, over which its values are means. The outermost plane is 1.78 Å from the partner's first layer.", "work_of_separation_J_m2": 5.47, "parted_face": "The faces keep the interface's own arrangement or number of atoms, so they aren't both perfect.", "work_of_adhesion_against_a_perfect_face_J_m2": 4.78, "work_of_parting_one_layer_within_the_wire_J_m2": 2.41, "bonds_that_the_partners_bare_face_formed_A": {"O-O": [1.45, 1.45]}, "partner": "Every layer of it has distorted, by 0.23 to 0.83 Å.", "found_by": "learned potentials' searches over translations and the number of the wire's formula units, with the lowest forms relaxed in r²SCAN. The orientation and termination were chosen, and the interface was kept sharp.", "antisites": "The clean interface already has Ni on a site of the crystal's Si (2.4 Å from the plane). Sites here are named by their atoms in the clean cell. So a guest or vacancy in such an atom's place is really on the other sublattice, and its binding includes that antisite's removal, while the other element in its place restores the crystal's order."}, "doubts": ["Some of these results are doubtful; see the notes after them."], "in_the_perfect_crystal": [{"form": "off its site, with one Si site left empty 2.1 Å away", "r²SCAN": {"site_without_the_guest": {"neighbours": "4 Ni at a mean 2.33 Å and 6 Si at a mean 2.69 Å", "Voronoi_volume_A3": 14.0}, "guest_off_that_site_A": 2.11, "guest_to_neighbours_A": {"Si": [1.85, 1.86, 1.94, 2.09], "Ni": [1.93]}, "guest_Voronoi_volume_A3": 9.2, "largest_move_of_the_host_A": 1.34, "guest_Bader_charge_e": -2.56}}], "at_the_interface": [{"form": "in place of Si, 0.7 Å from the plane", "such_places_per_nm2": 1.14, "r²SCAN": {"site_without_the_guest": {"neighbours": "4 Si at a mean 2.40 Å, 1 Ni at a mean 2.40 Å and 7 O at a mean 3.43 Å", "Voronoi_volume_A3": 17.0}, "guest_off_that_site_A": 0.42, "guest_to_neighbours_A": {"Si": [1.88, 1.94, 1.96], "Ni": [2.25]}, "guest_Voronoi_volume_A3": 12.5, "largest_move_of_the_host_A": 0.6, "guest_Bader_charge_e": -2.31, "segregation_energy_eV": -2.33}}, {"form": "off its site, 1.1 Å from the plane, with one Si site left empty 2.5 Å away", "such_places_per_nm2": 1.14, "r²SCAN": {"site_without_the_guest": {"neighbours": "4 Ni at a mean 2.35 Å and 4 Si at a mean 2.66 Å", "Voronoi_volume_A3": 15.6}, "guest_off_that_site_A": 2.5, "guest_to_neighbours_A": {"Si": [1.83, 1.83, 1.83], "Ni": [2.11]}, "guest_Voronoi_volume_A3": 14.2, "largest_move_of_the_host_A": 1.25, "guest_Bader_charge_e": -2.46, "segregation_energy_eV": -1.27}}, {"form": "in place of Si, 2.1 Å from the plane", "such_places_per_nm2": 1.14, "r²SCAN": {"site_without_the_guest": {"neighbours": "3 Ni at a mean 2.35 Å and 4 Si at a mean 2.57 Å", "Voronoi_volume_A3": 17.1}, "guest_off_that_site_A": 0.4, "guest_to_neighbours_A": {"Si": [1.9, 2.02], "Ni": [2.12, 2.23, 2.33]}, "guest_Voronoi_volume_A3": 12.4, "largest_move_of_the_host_A": 0.56, "guest_Bader_charge_e": -1.74, "segregation_energy_eV": -0.84}}, {"form": "off its site, 1.4 Å from the plane, with one Si site (the roomiest) left empty 2.4 Å away", "such_places_per_nm2": 1.14, "r²SCAN": {"site_without_the_guest": {"neighbours": "3 Ni at a mean 2.31 Å and 3 Si at a mean 2.60 Å", "Voronoi_volume_A3": 22.1}, "guest_off_that_site_A": 2.4, "guest_to_neighbours_A": {"Si": [1.8, 1.83], "Ni": [1.9, 1.95]}, "guest_Voronoi_volume_A3": 17.1, "largest_move_of_the_host_A": 0.78, "guest_Bader_charge_e": -1.94, "segregation_energy_eV": -0.78}}, {"form": "in place of Si, 2.2 Å from the plane", "such_places_per_nm2": 1.14, "r²SCAN": {"site_without_the_guest": {"neighbours": "3 Ni at a mean 2.30 Å and 4 Si at a mean 2.58 Å", "Voronoi_volume_A3": 16.5}, "guest_off_that_site_A": 0.35, "guest_to_neighbours_A": {"Si": [1.9, 2.27], "Ni": [2.09, 2.1, 2.14]}, "guest_Voronoi_volume_A3": 12.9, "largest_move_of_the_host_A": 0.45, "guest_Bader_charge_e": -1.44, "segregation_energy_eV": -0.76}}, {"form": "in place of Si, 2.0 Å from the plane", "such_places_per_nm2": 1.14, "r²SCAN": {"site_without_the_guest": {"neighbours": "3 Ni at a mean 2.35 Å, 4 Si at a mean 2.58 Å and 2 O at a mean 3.41 Å", "Voronoi_volume_A3": 18.1}, "guest_off_that_site_A": 0.74, "guest_to_neighbours_A": {"Si": [1.85, 2.03], "Ni": [1.95, 2.05]}, "guest_Voronoi_volume_A3": 14.2, "largest_move_of_the_host_A": 0.25, "guest_Bader_charge_e": -1.66, "segregation_energy_eV": -0.7}}, {"form": "in place of Si, 0.3 Å from the plane, towards the SiO2 (the tightest site)", "such_places_per_nm2": 1.14, "r²SCAN": {"site_without_the_guest": {"neighbours": "2 O at a mean 1.62 Å and 1 Ni at a mean 2.13 Å", "Voronoi_volume_A3": 13.0}, "guest_to_neighbours_A": {"O": [1.32, 1.34]}, "guest_Voronoi_volume_A3": 10.3, "largest_move_of_the_host_A": 1.0, "guest_Bader_charge_e": 1.23, "segregation_energy_eV": 0.76}}], "lowest_form": {"segregation_energy_eV": {"r²SCAN": -2.33, "PBEsol": -2.62, "RPBE": -2.17}, "agreement": "The methods agree on the sign. In r²SCAN, PBEsol and RPBE the interface binds the guest. They span 0.45 eV, or 17% of the largest."}, "cohesion": {"method": "The cell is parted between its two materials by 13 Å of vacuum, with a dipole correction, and relaxed. The change in the work of separation is the guest's energy on the faces less that in its lowest form at the interface (Rice and Wang's measure), so a positive one strengthens it and a negative one embrittles it. This is ideal brittle parting, with no plasticity, and it matters only as far as the guest gathers there. r²SCAN relaxed 4 of the potential's forms on the faces. The two materials stay joined at the cell's second interface.", "lab_check": "This sort missed its lab check, of the sign of a guest's effect on adhesion. With the guest in the lowest form that counted on either face, r²SCAN (in some cases r²SCAN+rVV10) had the right sign in 12 of 13 cases where it lowers a measured adhesion, and in 6 of 11 where it raises one (3 of 11 before we found values on oxides' faces unsound, and stopped counting them). With the guest kept on the wire's face those were 9 of 13 and 9 of 11. Most of the measurements are loose, and a bare face can be far more reactive than a real one.", "doubts": ["The bare oxygen-rich face is far more reactive than a real one, and the lowest way of pairing its oxygens wasn't searched for.", "Some of these results are doubtful; see the notes after them."], "with_the_guest_on_the_face_of_the_wire": {"form": "in place of Si, 0.6 Å beneath the outermost plane of the face of NiSi2, though open to the vacuum", "r²SCAN": {"site_without_the_guest": {"neighbours": "4 Si at a mean 2.43 Å and 1 Ni at a mean 2.55 Å"}, "guest_off_that_site_A": 0.7, "guest_to_neighbours_A": {"Si": [1.81, 1.82, 1.93], "Ni": [2.15]}, "largest_move_of_the_host_A": 0.99, "guest_Bader_charge_e": -2.39, "change_in_work_function_eV": -0.01, "segregation_energy_eV": -2.83}, "change_in_work_of_separation_eV_per_guest": {"r²SCAN": -0.49, "PBEsol": -0.2, "RPBE": -0.54}, "at_this_coverage": {"r²SCAN": {"J_m2": -0.09, "percent_of_the_clean_work": -1.6}}, "agreement": "The methods agree on the sign. In r²SCAN, PBEsol and RPBE it lowers the work of this parting, which may not be the easiest. They span 0.34 eV, or 63% of the largest."}, "with_the_guest_on_the_face_of_the_other_material": "No value is given. That parting may be the easier one.", "notes_on_the_results": {"doubts": ["A form on the faces that relaxed about 0.3 eV lower isn't counted, since in it the guest and another defect lie apart.", "A form that counts on the faces moves three or more of the host's atoms by over 0.6 Å in this narrow cell, so its energy may depend on the coverage. ", "In r²SCAN, PBEsol and RPBE, on the faces, the cell without the guest is magnetic, and the guest can change its moments.", "The clean NiSi2 parts more easily within itself, so this isn't where the joint would break, and its own atoms may also gain by staying on the other face.", "So its faces are metastable, and the value of a guest that disturbs them is unsure by up to about 1.2 eV."]}}, "structure": {"about": "The lowest form at the interface, relaxed in r²SCAN, in Å, from the guest outwards. The interface is normal to z.", "cell": [[9.52, 3.298, 0.0], [-7.616, 6.596, 0.0], [-0.165, -0.34, 27.524]], "atoms": "C 0.00 0.00 0.00; Si 1.35 -0.31 -1.28; Si -0.35 -1.81 0.63; Si 0.07 1.83 0.69; Ni -0.60 0.70 -2.06; O 1.54 1.87 1.43; Si -2.47 -0.34 -1.35; O -1.68 -1.71 1.59; O 0.85 -2.52 1.50; Si -0.46 -1.43 -2.90; Si -0.43 2.99 -1.31; O -0.90 2.73 1.68; Si 2.43 0.87 2.36; Si -2.43 -0.61 2.51; O -1.28 0.20 3.31; O 1.39 0.01 3.27; Ni 1.46 -2.45 -2.16; Si -0.52 -3.36 -1.25; Si 1.27 1.98 -2.77; O 3.37 -0.12 1.47; O -3.27 0.54 1.69; Ni 3.09 0.90 -2.12; Ni -2.39 -2.37 -2.22; Si -2.46 1.84 -2.75; Si 0.06 0.17 4.21; Si -0.54 0.77 -4.35; Si 3.12 3.01 -1.26; Si 3.41 -1.36 -2.70; Si -4.53 0.56 0.64; Si 1.25 -3.91 2.27; Ni -4.51 -1.33 -0.52; Si 4.75 -0.15 0.55; Ni -4.38 0.82 -1.89; Ni 1.40 4.25 -2.02; O 3.41 1.77 3.29; O -3.45 -1.44 3.44; O 0.19 1.56 5.01; Si 1.42 -2.48 -4.40; O -0.09 -1.05 5.25; Ni 5.13 -0.27 -1.64; O -0.09 -4.59 2.84; Si -4.31 3.05 -1.29; Ni -0.52 -1.40 -5.23; Si -4.42 -1.44 -2.84; O 2.19 -3.57 3.53; Si 3.25 0.79 -4.37; O -2.94 3.56 3.01; Ni 1.33 1.93 -5.13; Si -2.44 -2.48 -4.43; O 5.68 -1.31 1.27; Ni -2.45 1.85 -5.14; O -5.62 1.61 1.28; Si 1.39 -0.29 -5.92; Si 1.38 4.15 -4.30; Si -4.35 0.78 -4.26; O -1.21 -3.42 4.98; Ni 5.24 -2.65 -2.11; Ni 3.31 -1.40 -5.19; Si -1.10 -4.76 4.09; O -3.53 1.87 4.98; Si -2.44 -0.32 -5.97; Si 3.65 -3.37 4.19; Si -0.66 -2.33 6.05; O 1.33 3.94 5.05; Si 0.71 2.75 5.95; Si -0.56 3.01 -5.89; Si -4.83 -1.60 4.28; O 3.56 -2.14 5.22; O 4.68 0.27 5.04; Ni -4.37 -1.37 -5.19; Si 6.04 -2.52 2.33; Si -0.51 -3.62 -5.91; Si -6.22 1.95 -2.73; Si 5.20 -2.52 -4.35; O -4.89 -0.39 5.34; Si 4.07 -0.85 6.04; O 2.78 -0.25 6.81; Si 3.24 3.01 -5.92; Si -4.20 0.88 6.07; O 0.59 -2.88 6.90; O 1.90 2.24 6.93; O -0.59 3.30 6.75; O -1.87 -1.94 7.07; Si 7.03 -1.32 -2.58; Si -0.52 -1.39 -7.52; O -3.09 0.36 7.13; Si 1.37 1.91 -7.46; Si 5.20 -0.29 -5.90; Si -4.32 2.99 -5.92; O 6.98 -1.88 3.47; Si -2.43 1.87 -7.48; Si 2.15 0.88 7.79; Ni -6.21 1.90 -5.14; Si 3.31 -1.40 -7.50; Ni 1.40 -0.28 -8.24; O 0.68 0.52 8.37; Si -2.59 -0.87 8.06; Ni -2.43 -0.31 -8.32; Si -4.34 -1.38 -7.50; Ni -0.54 3.00 -8.23; Si 1.45 -3.91 7.78; O -5.36 1.67 6.83; Ni 7.10 -1.40 -5.12; O 5.25 -1.30 7.05; Ni -0.51 -3.60 -8.26; Si -0.51 0.81 -9.04; O -1.57 -0.38 9.22; Ni 3.26 3.01 -8.28; O -2.44 3.15 8.58; Si 1.39 -2.49 -9.03; O 2.52 -3.08 8.67; O 3.18 1.02 9.02; Si 3.30 0.81 -9.03; Si -0.21 0.33 9.72; Si -2.41 -2.52 -9.08; Ni 5.21 -0.28 -8.23; O -3.87 -1.48 8.86; Ni -4.32 2.99 -8.28; Si -6.22 1.90 -7.48; Si 1.36 4.10 -9.05; Si -4.34 0.79 -9.08; Si 6.17 -2.42 7.79; Si 7.10 -1.40 -7.46; O -0.64 1.68 10.51; Si 1.41 -0.29 -10.60; Si 5.20 -2.47 -9.03; O 0.72 -0.61 10.67; Si 3.90 -3.11 9.54; Si -0.89 -4.96 9.54; Si -2.40 -0.32 -10.66; Si 4.43 1.55 9.88; O 1.07 3.53 10.31; Si -0.52 3.02 -10.60; O 4.30 -1.67 10.15; Si -0.51 -3.59 -10.62; O -0.84 -3.74 10.61; O -7.20 1.78 8.62; Ni -0.47 0.81 -11.34; O 7.22 -1.61 8.72; Si 3.28 3.02 -10.64; Ni 1.39 -2.47 -11.34; O -4.00 2.45 10.76; Si 5.20 -0.29 -10.59; Si 0.10 2.82 11.47; Ni 3.31 0.81 -11.32; Si -4.32 2.99 -10.64; Ni -2.41 -2.54 -11.41; O -5.65 -0.46 10.70; O 4.90 0.54 11.10; Ni 1.36 4.12 -11.36; Si -0.51 -1.38 -12.13; Ni -4.31 0.77 -11.41; Si 1.19 -0.58 12.26; Si 1.42 1.92 -12.21; Si -2.38 1.94 -12.09; Si 4.82 -1.08 11.61; Ni 5.19 -2.46 -11.33; Si 3.30 -1.37 -12.20; Si -2.53 -0.59 12.47; Si -0.72 -3.89 12.25; Si -4.32 -1.44 -12.21; Ni 1.32 1.65 13.05; Ni -0.70 -1.75 13.18; Si -4.47 2.65 12.33; Ni 3.11 -1.67 13.07; Ni -2.61 1.54 13.25; Si -6.33 -0.47 12.22; Si -0.61 0.52 13.75; Si -6.24 1.92 -12.16; Ni -4.47 -1.74 13.08; Si 1.23 -2.78 13.69; Si 3.32 0.82 -13.75; Si -2.61 -2.95 13.67; Si 7.07 -1.43 -12.33; Si 1.20 3.82 13.73; Si -4.53 0.46 13.71; Ni 6.84 -1.87 12.84; Ni -6.42 1.64 13.13; Si 5.00 -2.85 13.75"}, "notes_on_the_results": {"doubts": ["The clean interface is only metastable. "]}, "run_times": ["relaxations with the learned potential PET-MAD, which propose the guest's sites, 3 runs (96 to 179 atoms): 131 to 1,578 s each on 16 vCPUs (AMD EPYC, Intel Xeon).", "r²SCAN relaxation, 24 runs (96 to 179 atoms): 94 to 1,534 s each on 8 vCPUs (AMD EPYC, AMD EPYC 9755, Intel Xeon).", "r²SCAN single point, with a search for lower electronic states, in the DFT code, 2 runs (96 atoms): 524 to 597 s each on 8 vCPUs (AMD EPYC).", "PBEsol stresses of the perfect crystal, for its lattice, in the DFT code (3 atoms): 6 s on 16 vCPUs (AMD EPYC).", "PBEsol single point, with a search for lower electronic states, in the DFT code, 2 runs (96 atoms): 246 to 288 s each on 8 vCPUs (AMD EPYC, Intel Xeon).", "RPBE stresses of the perfect crystal, for its lattice, in the DFT code (3 atoms): 6 s on 16 vCPUs (AMD EPYC).", "RPBE single point, with a search for lower electronic states, in the DFT code, 2 runs (96 atoms): 337 to 368 s each on 8 vCPUs (AMD EPYC, Intel Xeon).", "r²SCAN single point, with a search for lower electronic states, in the DFT code, 8 runs (179 atoms): 590 to 2,385 s each on 16 vCPUs (AMD EPYC, Intel Xeon).", "PBEsol single point, with a search for lower electronic states, in the DFT code, 2 runs (179 atoms): 305 to 597 s each on 16 vCPUs (AMD EPYC, Intel Xeon).", "RPBE single point, with a search for lower electronic states, in the DFT code, 2 runs (179 atoms): 391 to 441 s each on 16 vCPUs (AMD EPYC).", "r²SCAN relaxation, 5 runs (179 atoms): 710 to 1,383 s each on 16 vCPUs (AMD EPYC, Intel Xeon).", "r²SCAN relaxation, 4 runs (179 atoms): 40 to 72 s each on one H100.", "r²SCAN single point, with a search for lower electronic states, in the DFT code, 4 runs (179 atoms): 96 to 146 s each on one H100.", "PBEsol single point, with a search for lower electronic states, in the DFT code (179 atoms): 85 s on one H100.", "PBEsol single point, with a search for lower electronic states, in the DFT code (179 atoms): 77 s on one H200.", "RPBE single point, with a search for lower electronic states, in the DFT code (179 atoms): 84 s on one H100.", "RPBE single point, with a search for lower electronic states, in the DFT code (179 atoms): 77 s on one H200."]}